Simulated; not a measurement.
{"what": "Modifying a surface, as before an etch: H replaced by Br, on Si(111), with one H on each top Si atom", "coverage": "1 exchange in the cell, which is 0.9 per nm², or 1/9 for each (1×1) cell of the unreconstructed face", "series": "The coverage changes, through 1, 3, 6 and 9 in the cell.", "method": "Plane-wave PAW DFT in our DFT code, with a smooth cutoff centred on 570 eV, a Γ-centred 3×3 mesh, a dipole correction, and Gaussian smearing of 0.02 eV, extrapolated to zero. Slabs and gases were relaxed in r²SCAN+rVV10. RPBE, rev-vdW-DF2 and HSE06 are single points on the r²SCAN+rVV10 structures and lattice, and of those only rev-vdW-DF2 has dispersion. The cell keeps the untreated lattice, so a modified layer can be strained. Energies have no zero-point, thermal or spin–orbit terms, and none is a barrier. Each slab's energy had a search for lower electronic states, spin-polarised ones included (a lighter one in HSE06). Each gas is the lowest of a few shapes, in each functional's own lowest spin, which needn't be the measured ground state.", "starting_surface": "H₁₈Si₅₄, over 115.2 Å². The slab was cut from the bulk crystal, with 3 bilayers and an H-capped back. The lowest bilayer and its H are held.", "search": "Basin hopping with short anneals, on the learned potentials PET-MAD-XS and PET-MAD-S (1.6), which have no spin, tried 4,604 structures, with the added atoms on the surface, in its bonds and beneath it. The lowest structures on like materials and with other added elements were also tried here, first on a learned potential. The surface's own atoms could move, but none was added or lost beyond the exchange, which fixes only the net composition. A structure didn't count if a molecule had come off (but for a hydride that hydrogen bonds hold), if two like added atoms had bonded, if one lay among the held atoms, or if it stood over 6 Å above the starting top. DFT calculated 2 of them and relaxed 1, with PET-MAD-S choosing the optimiser's steps. The lowest in this cell needn't be the real surface's form, nor one that it can reach.", "known_errors": "This kind's check against measurements passed for structures, and missed for energies and levels. In r²SCAN+rVV10, 25 bond lengths of adatoms on metals, Si and Ge were off by a mean 1.3% (0.03 Å), and the commonest site was right in all 30 layers, though for I on Ni(100) the lowest structure was a rebuilt one, and not the measured overlayer. It overbound H, O, Cl and I on metals by a mean 12% of the bond to the free atom (0.41 eV in 14 cases, against a mark of 8%), and by 28% in the four with a halogen. On those 14, rev-vdW-DF2 erred by 12% and RPBE by 5%. They take the lowest calculated coverage, which can be below the measured one. In r²SCAN+rVV10, eight changes of a work function, ionisation energy or electron affinity were off by a mean 38% (0.51 eV, against a mark of 25%), and 11 of 12 measured signs were right. The largest error was 87% (2.6 eV), for O on diamond, where the search found a rebuilt layer that the real surface needn't have. No binding energy was checked on a semiconductor. Against nine measured enthalpies of reactions among main-group gases, the bare electronic energies were off by a mean 2% (0.16 eV) in r²SCAN+rVV10, 8% in RPBE, 5% in rev-vdW-DF2 and 2% in HSE06. Against four of tungsten's fluorides, which also lack spin–orbit coupling, r²SCAN+rVV10 overbound by a mean 7% (0.9 eV). Removal energies haven't been checked against measurements, and aren't etch rates. They can jump by several eV between coverages, with how well the hole heals. Of about 1,600 whose remaining atoms another calculation also reached, a fifth were over 10% lower with the rest in its lowest known form. RPBE's removal energies can be far below the others'. In one test each on Si, TiN and HfO₂, relaxing the slabs in RPBE at its own volume raised them by 1, 5 and 19% (up to 0.65 eV), which closed under a fifth of that difference. A second search, twice as hard and from another seed, ended over 0.05 eV a cell above or below the first in 3 of 78 plain overlayers, and in 33 of 76 rebuilt layers. Those 33 differed by a median 3% of the mean reaction energy (0.04 eV), and four by over 10%. On the same structures and one k-point, VASP differed from our DFT code by a mean 0.7% in both 173 reaction energies (0.01 eV) and 100 removal energies (0.03 eV).", "lowest_structure_in_r²SCAN+rVV10": "The added atoms lie on the surface, and break none of its back bonds.", "reaction_energies_eV (negative is downhill)": [{"reaction": "H(surface) + HBr(g) → Br(surface) + H₂(g)", "mean_from_the_starting_surface": {"r²SCAN+rVV10": -0.96, "RPBE": -0.69, "rev-vdW-DF2": -0.96, "HSE06": -0.73}, "methods_on_its_sign": "they agree"}, {"reaction": "H(surface) + 1/2 Br₂(g) → Br(surface) + 1/2 H₂(g)", "mean_from_the_starting_surface": {"r²SCAN+rVV10": -1.49, "RPBE": -1.17, "rev-vdW-DF2": -1.4, "HSE06": -1.28}, "methods_on_its_sign": "they agree"}], "taking_off_an_atom": {"about": "The energy to take one atom of the surface into the gas, alone or with ligands from within 5 Å. PET-MAD-S ranked up to 12 unlike atoms that have enough within that reach, mostly with only their own and the nearest others, and DFT relaxed what the easiest of those left behind. That had no further search, so each value is an upper bound on its reaction's energy in this cell. A lone atom was taken from a modified site. Bonds and moves are net changes, since a like atom can drop into the hole. Only these products were tried.", "from_this_surface": [{"leaves_as": "SiBr(g)", "its_unpaired_electrons_in_r²SCAN+rVV10": 1, "energy_eV": {"r²SCAN+rVV10": 6.42, "RPBE": 5.19, "rev-vdW-DF2": 5.84, "HSE06": 6.29}, "methods_on_the_sign": "they agree", "bonds_cut": {"Si–Si": 3}, "its_ligands": "It had 1 of its 1 ligand already.", "atoms_tried": 3, "largest_move_of_the_rest_Å": 0.13, "doubts": ["Some of these results are doubtful; see the notes after them."], "notes_on_the_results": {"doubts": ["It has little or no gap in r²SCAN+rVV10, and the mesh was chosen for a slab with one."]}}], "from_the_starting_surface": [{"leaves_as": "SiH(g)", "its_unpaired_electrons_in_r²SCAN+rVV10": 1, "energy_eV": {"r²SCAN+rVV10": 6.97, "RPBE": 5.94, "rev-vdW-DF2": 6.39, "HSE06": 6.96}, "methods_on_the_sign": "they agree", "bonds_cut": {"Si–Si": 3}, "its_ligands": "It had 1 of its 1 ligand already.", "atoms_tried": 2, "largest_move_of_the_rest_Å": 0.11, "doubts": ["Some of these results are doubtful; see the notes after them."], "notes_on_the_results": {"doubts": ["It has little or no gap in r²SCAN+rVV10, and the mesh was chosen for a slab with one."]}}]}, "the_modified_layer": {"about": "All in r²SCAN+rVV10, as means over each group. For the surface's own atoms, two numbers are the values before and after the modification. Bonds are judged by distance. A back bond joins two of the starting surface's atoms, other than H and terminal groups, and counts as broken once it's 25% longer or another atom has gone into it. ICOHP (more negative for a stronger covalent bond, and not a bond energy) and the bond order ICOBI come from our DFT code's own, still provisional projection, and compare only between bonds of the same elements. Bader's charges are left out where their basins are in doubt. Löwdin's depend on the projection, and show only trends.", "added_atoms": [{"atoms": "1 Br, bonded to 1 Si", "height_over_those_Å": 2.26, "Bader_charge_e": -0.69, "Löwdin_charge_e": -0.2, "Br–Si": {"length_Å": 2.257, "ICOHP_eV": -5.96, "ICOBI": 0.88}}], "lowest_and_highest_added_atom_over_the_starting_top_Å": [0.71, 0.71], "mean_distance_to_the_nearest_like_added_atom_Å": {"Br": 11.53}, "the_surface's_atoms": [{"atoms": "1 Si, bonded to 1 Br of the added atoms", "rise_Å": -0.05, "Bader_charge_e": [0.67, 0.45], "change_of_Löwdin_charge_e": 0.15, "back_bonds_an_atom": {"before": 3.0, "kept": 3.0}, "kept_back_bonds": {"to": "Si", "length_Å": [2.346, 2.344], "ICOHP_eV": [-5.55, -5.57], "ICOBI": [0.938, 0.91]}}], "broken_back_bonds_in_the_cell": 0}, "levels_eV": {"about": "The edges are the highest filled and lowest empty levels on the mesh, from the vacuum over the top face. The whole slab's are often states of its untreated back. They are a thin slab's, which may be surface states, and aren't the bulk's ionisation energy or electron affinity.", "edges": {"r²SCAN+rVV10": {"before": {"whole_slab": [-4.92, -3.63]}, "after": {"whole_slab": [-5.12, -3.83]}}, "HSE06": {"before": {"whole_slab": [-5.15, -3.44]}, "after": {"whole_slab": [-5.36, -3.65]}}}, "rise_of_the_vacuum_level_over_the_held_atoms'_potential": {"r²SCAN+rVV10": 0.2, "RPBE": 0.19, "rev-vdW-DF2": 0.19, "HSE06": 0.21}}, "other_structures": {"others_that_r²SCAN+rVV10_relaxed_to_within_0.01_to_0.2_eV_a_cell": 0}, "structure": {"about": "Relaxed in r²SCAN+rVV10, in Cartesian Å, and without its 45 deepest atoms.", "cell": [[11.531, 0.0, 0.0], [-5.766, 9.986, 0.0], [0.0, 0.0, 30.0]], "added": ["Br 7.69 4.44 12.73"], "others": ["H 5.76 7.77 12.03", "H 0.00 4.44 12.03", "H 3.84 4.44 12.03", "H 9.61 1.11 12.03", "H -1.92 7.77 12.03", "H 5.77 1.11 12.03", "H 1.92 1.11 12.03", "H 1.92 7.77 12.03", "Si 5.77 7.77 10.54", "Si 3.84 4.44 10.54", "Si 5.76 1.11 10.54", "Si 9.61 1.11 10.54", "Si 0.00 4.44 10.54", "Si -1.92 7.77 10.54", "Si 1.92 1.11 10.53", "Si 1.92 7.77 10.53", "Si 7.69 4.44 10.48", "Si 0.00 2.22 9.77", "Si -3.84 8.88 9.77", "Si 3.84 2.22 9.77", "Si 3.84 8.88 9.77", "Si 0.00 8.88 9.77", "Si 1.92 5.55 9.77", "Si 7.69 2.21 9.76", "Si -1.91 5.56 9.76", "Si 5.75 5.56 9.76"]}, "run_times": ["r²SCAN+rVV10 relaxation of the starting surface in our DFT code, with other functionals' single points (72 atoms): 305 s on 16 vCPUs (AMD EPYC).", "r²SCAN+rVV10 relaxations of a gas in our DFT code, with other functionals' single points, 5 runs (2 atoms): 29 to 682 s each on 8 vCPUs (AMD EPYC).", "relaxations with the treatment undone, on the learned potential PET-MAD-S (1.6): 64 s on 16 vCPUs (Intel Xeon 6975P-C).", "r²SCAN+rVV10 relaxations of the surfaces that products leave behind, in our DFT code, with other functionals' single points, 2 runs (70 atoms): 1,516 to 2,672 s each on 16 vCPUs (AMD EPYC, Intel Xeon).", "HSE06 single points in our DFT code, from r²SCAN+rVV10's states, 2 runs (70 atoms): 46 to 48 s each on one H200.", "a look for atoms to remove, on the learned potential PET-MAD-S (1.6), 2 runs: 21 to 25 s each on 16 vCPUs (AMD EPYC 9755, Intel Xeon).", "basin hopping on the learned potentials PET-MAD-XS and PET-MAD-S (1.6), 2 runs (72 atoms): 662 to 685 s each on 16 vCPUs (AMD EPYC, Intel Xeon).", "r²SCAN+rVV10 relaxations of a coverage's candidates in our DFT code, with other functionals' single points (72 atoms): 722 s on 16 vCPUs (Intel Xeon).", "relaxations with a learned potential, and not DFT, 2 runs (72 atoms): 1 s each on one shared H100."]}